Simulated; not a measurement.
{"formula": "Rb2PdI2Br4", "space_group": "I4/mmm", "property": "electric field gradients and quadrupole couplings", "method": {"name": "r²SCAN+rVV10", "program": "dft", "known_error": "In our tests on 74 crystals, 83 quadrupole couplings of various elements lay typically 10% from the measured ones, and within 25% four times in five, though small ones can be far off."}, "notes": ["The gradients are for atoms at rest. Vzz is the tensor's principal value of largest size. A coupling is the size of eQVzz/h, for the isotope's tabulated quadrupole moment Q (Stone, IAEA, INDC(NDS)-0833, 2021).", "Spin–orbit coupling is left out, which can move the gradients at and beside I. In our tests it moved some heavy elements' by next to nothing, and Bi's in Bi₂Se₃ by over half.", "The remaining notes are on the crystal's structure and ground state.", "With spin–orbit coupling a gap in r²SCAN+rVV10 is usually too narrow, so it needn't be nearer the real one than the gap without."], "caution": "The crystal's structure or ground state is in some doubt; see the notes after the results.", "structure": {"cell": {"a": 8.266, "c": 8.796}, "sites": [["Rb", "4d", 0, 0.5, 0.25], ["Pd", "2a", 0, 0, 0], ["I", "4e", 0, 0, 0.3364], ["Br", "8h", 0.2101, 0.2101, 0]], "relaxed_in": "r²SCAN+rVV10", "starting_structure": "a measured one from the Crystallography Open Database"}, "values": {"sites": {"Rb": {"Vzz_1e21_V_per_m2": 1.37, "asymmetry": 0.0, "isotope": "87Rb", "quadrupole_coupling_size_MHz": 4.42, "highest_NQR_line_MHz": 2.21}, "Pd": {"Vzz_1e21_V_per_m2": null}, "I": {"Vzz_1e21_V_per_m2": 118, "asymmetry": 0.0, "isotope": "127I", "quadrupole_coupling_size_MHz": 1957, "highest_NQR_line_MHz": 587}, "Br": {"Vzz_1e21_V_per_m2": 40.2, "asymmetry": 0.03, "Vzz_axis": "at right angles to c (towards a neighbouring Pd)", "isotope": "79Br", "quadrupole_coupling_size_MHz": 300, "highest_NQR_line_MHz": 150}}}, "ground_state": {"method": "r²SCAN+rVV10", "program": "dft", "energy_above_hull_meV_per_atom": 7, "magnetic_order": "none"}, "notes_on_the_results": {"notes": ["In 10²¹ V/m², Vzz comes out as −3.63 (asymmetry 0.00) at Pd. That isn't given as a value, since it's what is left of large parts that cancel, on which our codes have disagreed.", "Among the atoms of Br, Vzz lies along 2 different directions.", "By Löwdin's projections, Br's p orbital along the axis of Vzz holds 1.58 electrons, and the two across it 1.95 each on average. These counts move charge from anions to cations, so they compare only between sites with like neighbours, and to about 0.03 electron. In our tests such counts followed large changes of a gradient, but not always those of about 10%.", "The remaining notes are on the crystal's structure and ground state.", "Its volume ends 6% smaller than in the measured structure from which it began, which is beyond the usual error.", "In r²SCAN+rVV10, a gap as narrow as this crystal's is often half the real one, or less."]}, "run_times": {"this_property": ["r²SCAN+rVV10 single point with electric field gradients (9 atoms, 5×5×5 k-mesh): 12 s on 4 vCPUs (AMD EPYC).", "r²SCAN+rVV10 single point (9 atoms, 5×5×5 k-mesh): 16 s on 4 vCPUs (AMD EPYC).", "Together these used 1.9 vCPU-minutes."]}}